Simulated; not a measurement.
{"subject": "Diffusion of one Mo adatom on Co(0001) with Cr in a quarter of its top layer", "series": ["Adatoms on Co(0001) with Cr in a quarter of its top layer, in which the adatom changes", "Mo adatoms on Co(0001), with a solute in a quarter of its top layer, in which the solute changes"], "substrate": "The cell has Co₆₀Cr₄ and one adatom, in 10.06 × 10.06 Å at 60°, and is 22.0 Å high. It was cut from the hcp crystal (a = 2.516 Å in RPBE, and r²SCAN+rVV10's c/a of 1.626), with close-packed rows along x, and its lowest 32 atoms are held. The added element's arrangement is a chosen model, p(2×2), and wasn't compared with others, such as mixed, clustered or misfitted ones. In RPBE the slab's moments of over 0.3 μB are of both signs. The clean slab was relaxed in each semilocal method, also from one random shake, which found nothing lower by over 0.02 eV. No other reconstruction was tried, whatever the real face does.", "method": {"RPBE": "Plane-wave PAW in the DFT code, with a cutoff of 420 eV (the middle of a smooth one), 3 × 3 k-points centred on Γ, Gaussian smearing of 0.15 eV extrapolated to zero, and a dipole correction. Spin is collinear, with a free moment. Each site and saddle is converged to 0.03 eV/Å on DFT's own forces, and each saddle's DFT curvature along its path is negative or nearly zero, unless a doubt says otherwise. Forces had an SCF tolerance of 1e-6 eV an atom, which is looser than the default. Each energy had the default, and the program's search for lower electronic states. In a magnetic slab that search keeps the order of the slab's moments.", "r²SCAN+rVV10": "Converged in the same way at its own lattice constant (-2.1%), with a cutoff of 510 eV. Its points began at RPBE's, and it had no search of its own for other sites or paths.", "search": "The learned potential PET-OMat-S v1.0.0, corrected to this case's 16 RPBE points, proposed the structures. From 10 unlike places it found 3 sites and traced 2 paths between sites, and 5 exchanges with one surface atom, of which DFT followed the lowest if it came within about 0.6 eV of the hops. Every energy here is DFT's, but which sites a saddle joins, and the stability of each point in other directions, rest on that corrected potential. An exchange that DFT didn't follow can still end far below the adatom's lowest site.", "left_out": "The energies have no zero-point or thermal part, and no spin–orbit coupling. The cell is neutral, and the surface has no defects but those named."}, "known_errors": ["No measurement on a strained, capped, alloyed or partly covered metal was compared. Against 87 measured barriers on flat faces, mostly of metals, r²SCAN+rVV10's median error is 26% (0.08 eV), more often too high than too low, which misses our mark of 20%. Between cases that share an adatom or a substrate and differ by over 0.1 eV, it has the right order in 169 of 186 pairs, with a mean error of 47% of the mean difference. The measurements have errors too, and those of different laboratories sometimes differ severalfold. On the 67 that all three have, the median errors are 25% in r²SCAN+rVV10, 26% in PBEsol and 19% in RPBE.", "Against 26 measured adsorption energies of metal atoms, nearly all on metals, r²SCAN+rVV10's median error is 26% (0.53 eV; always guessing the measured median gives 15%), and it binds too strongly in 21. That misses our mark of 10%.", "A harder search from other starts, begun on another potential, was made for 24 random cases of this sort. It changed none of 31 barriers by over 0.03 eV, and 2 more had a value in only one of the searches. Rearranged structures are only met by chance, and it met one over 0.1 eV below the usual search's lowest in 1 of those cases. In one its lowest site was 1.6 eV (20%) higher.", "In 15 random cases on flat metals, two more layers with a finer k-mesh and more vacuum changed barriers by a mean of 0.01 eV (2% of their mean size) and at most 0.03 eV, and adsorption energies by a mean of 0.04 eV (1% or less of their mean size) and at most 0.14 eV. In 1 case the larger cell gave no barrier. In one more the two cells' lowest sites were unlike structures, 2.8 eV apart.", "In 11 random cases on flat metals, a wider cell changed barriers by a mean of 0.01 eV (3% of their mean size) and at most 0.07 eV, and adsorption energies by a mean of 0.04 eV (1% of their mean size) and at most 0.11 eV. In one more the two cells' lowest sites were unlike structures, 1.1 eV apart."], "meanings": "An adsorption energy is from the clean slab and the free atom, and is negative where the atom binds. A barrier for hopping is the highest saddle on the lowest route that was found from the adatom's lowest site to a copy of it, less that site's energy. A structure counts as rearranged, and not as a site, if an atom of the slab has left its place, or if the adatom lies over 2 Å below where it would touch the slab from above (by covalent radii).", "energies_eV": {"barrier for hopping, in the easiest direction": {"RPBE": 0.494, "r²SCAN+rVV10": 0.46}, "adsorption energy": {"RPBE": -3.928, "r²SCAN+rVV10": -3.753}}, "rates_per_second": {"about": "At 25, 100, 250 and 400 °C, for crossing one copy of that saddle from the site that its barrier counts from, by transition-state theory with no tunnelling or recrossing. Every method takes RPBE's prefactors, which treat the adatom alone, on a held slab, as a quantum harmonic oscillator. The prefactors haven't been checked against measurements, and an error of 0.1 eV in a barrier changes a rate 49-fold at 25 °C and 5.6-fold at 400 °C.", "hopping, in the easiest direction": {"prefactor": "4.0e12, 4.0e12, 4.0e12, 4.0e12 (from vibrations of 3.3, 3.3 and 6.7 THz at the site, and 2.9 and 6.3 THz across the saddle)", "RPBE": "1.8e4, 8.6e5, 7.0e7, 8.0e8", "r²SCAN+rVV10": "6.8e4, 2.5e6, 1.5e8, 1.4e9"}}, "routes_in_RPBE": {"barrier for hopping, in the easiest direction": "Routes of this height span the whole plane. On the corrected potential one of them has 2 moves, of 2.5 and 2.5 Å, and advances by (2.5, -4.4) Å."}, "sites_and_saddles_in_RPBE": {"lowest site": {"place": "an hcp hollow (above an atom of the second layer)", "nearest_neighbours_A": "3 Co at 2.24", "height_over_the_clean_slab's_outermost_atom_A": 1.49, "most_displaced_atom_of_the_slab": "Co, by 0.10 Å", "adatom's_Bader_charge_e": 0.26, "adatom's_Hirshfeld_moment_muB_along_the_top_layer's": -0.38, "change_in_the_work_function_eV": -0.68, "atoms_around_the_adatom_A": "Mo 0.00 0.00 0.00; Co 0.00 1.53 -1.63; Co 1.33 -0.77 -1.63; Co -1.33 -0.77 -1.63; Cr 2.50 1.44 -1.44; Cr -2.50 1.44 -1.45; Cr 0.00 -2.88 -1.44; Co 0.00 0.00 -3.63; Co -1.26 3.63 -1.67; Co 1.26 3.63 -1.67; Co 3.77 -0.73 -1.67; Co -3.77 -0.73 -1.67; Co 2.52 -2.90 -1.67; Co -2.52 -2.90 -1.67"}, "saddle of the hop": {"energy_over_the_lowest_site_eV": 0.494, "place": "0.3 Å from a bridge", "nearest_neighbours_A": "2 Co at 2.24, 1 Cr at 2.39", "height_over_the_clean_slab's_outermost_atom_A": 1.56, "most_displaced_atom_of_the_slab": "Co, by 0.12 Å", "adatom's_Bader_charge_e": 0.19, "adatom's_Hirshfeld_moment_muB_along_the_top_layer's": 0.37, "change_in_the_work_function_eV": -0.62, "adatom's_rough_share_of_the_motion_along_the_path": 0.91, "atoms_around_the_adatom_A": "Mo 0.00 0.00 0.00; Co 0.91 1.06 -1.74; Co -0.46 -1.32 -1.74; Cr -1.62 0.93 -1.49; Co 2.09 -1.21 -1.67; Co -0.40 3.12 -1.71; Co -2.91 -1.21 -1.71; Co 0.86 -0.50 -3.68; Cr 3.38 0.96 -1.56; Cr 0.86 -3.40 -1.56; Co -0.40 1.68 -3.71; Co -1.65 -0.49 -3.71; Co 2.13 3.14 -1.74; Co -1.65 -3.41 -1.74"}, "other site 1": {"energy_over_the_lowest_site_eV": 0.007, "place": "0.2 Å from an hcp hollow (above an atom of the second layer)", "nearest_neighbours_A": "1 Cr at 2.09, 1 Co at 2.34, 1 Co at 2.35", "height_over_the_clean_slab's_outermost_atom_A": 1.51, "most_displaced_atom_of_the_slab": "Cr, by 0.16 Å", "adatom's_Bader_charge_e": 0.2, "adatom's_Hirshfeld_moment_muB_along_the_top_layer's": 0.03, "change_in_the_work_function_eV": -0.57, "atoms_around_the_adatom_A": "Mo 0.00 0.00 0.00; Cr -1.11 -0.65 -1.65; Co 0.22 1.64 -1.66; Co 1.53 -0.64 -1.66; Co -2.27 1.55 -1.63; Co 0.21 -2.75 -1.63; Co 2.74 1.58 -1.67; Co 0.22 0.12 -3.66; Co -3.56 -0.61 -1.68; Co -2.30 -2.79 -1.68"}}, "clean_surface": {"work_function_eV": {"RPBE": 4.63, "r²SCAN+rVV10": 4.86}, "top_layer's_d_band_centre_from_the_Fermi_level_eV": {"RPBE": {"Co": -1.42, "Cr": -0.15}}, "largest_Hirshfeld_moment_of_an_atom_muB": {"RPBE": 3.11, "r²SCAN+rVV10": 3.6}}, "free_atom": {"moment_muB": {"RPBE": 6.0, "r²SCAN+rVV10": 6.0}}, "run_times": ["r²SCAN+rVV10 relaxation of a bulk metal in the DFT code (2 atoms): 14 s on 8 vCPUs (AMD EPYC).", "r²SCAN+rVV10 relaxation of a clean slab (64 atoms): 948 s on 16 vCPUs (AMD EPYC 9755).", "RPBE relaxation of a bulk metal in the DFT code (2 atoms): 13 s on 8 vCPUs (AMD EPYC).", "RPBE relaxation of a clean slab, 2 runs (64 atoms): 103 to 245 s each on 16 vCPUs (AMD EPYC 9755, Intel Xeon 6975P-C).", "search for sites and paths on the learned potential PET-OMat-S v1.0.0 (65 atoms): 255 s on 8 vCPUs (AMD EPYC).", "RPBE single points that steer the search in the DFT code, 4 runs (65 atoms): 201 to 571 s each on 16 vCPUs (AMD EPYC 9755, AMD EPYC 9R45).", "search for sites and paths on the learned potential PET-OMat-S v1.0.0, corrected to the DFT points so far, 6 runs (65 atoms): 105 to 351 s each on 8 vCPUs (AMD EPYC, Intel Xeon).", "RPBE points that settle a minimum, and its search for lower states, in the DFT code, 2 runs (65 atoms): 294 to 505 s each on 16 vCPUs (Intel Xeon, Intel Xeon 6975P-C).", "RPBE points that settle a saddle, and its search for lower states, in the DFT code (65 atoms): 727 s on 16 vCPUs (Intel Xeon).", "RPBE single point of a clean slab, with the search for lower states, in the DFT code (64 atoms): 153 s on 16 vCPUs (AMD EPYC 9R45).", "RPBE states of a free atom in the DFT code (1 atoms): 9 s on 8 vCPUs (AMD EPYC).", "RPBE single points for the adatom's vibrations in the DFT code, 2 runs (65 atoms): 373 to 392 s each on 16 vCPUs (AMD EPYC, Intel Xeon).", "r²SCAN+rVV10 single point of a clean slab, with the search for lower states, in the DFT code (64 atoms): 364 s on 16 vCPUs (AMD EPYC).", "r²SCAN+rVV10 states of a free atom in the DFT code (1 atoms): 32 s on 8 vCPUs (AMD EPYC).", "r²SCAN+rVV10 points that settle a minimum, and its search for lower states, in the DFT code, 2 runs (65 atoms): 792 to 1,155 s each on 16 vCPUs (AMD EPYC, AMD EPYC 9755).", "r²SCAN+rVV10 points that settle a saddle, and its search for lower states, in the DFT code (65 atoms): 948 s on 16 vCPUs (AMD EPYC)."]}